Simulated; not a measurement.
{"formula": "Pd5Pt2Ga3", "space_group": "C2/m", "property": "Bader charges", "method": {"name": "r²SCAN, with Bader's analysis of the density", "program": "our DFT code", "known_error": "In our tests on over 100 crystals, our DFT code's and VASP's mean charges of an element differed by 0.01 e in the median, and by about 0.3 e at most, in perchlorates, where our DFT code's match a calculation with all the electrons."}, "notes": ["Sites are numbered by element in the order of the structure's list, and are given only where an element's atoms differ by 0.05 e or more.", "A Bader charge is not an oxidation state: in a salt it's usually smaller, and in an alloy it also counts how the atoms share the space.", "Our own script averages the atoms' charges, and gives any maximum of the density on a bond between two like atoms of a non-metal or metalloid to those atoms.", "Electrons between the atoms, as in an electride, count as an atom's unless the density has a maximum there.", "The values leave out spin–orbit coupling."], "structure": {"cell": {"a": 13.69, "b": 4.075, "c": 5.475, "beta": 105.16}, "sites": [["Pd", "2a", 0, 0, 0], ["Pd", "4i", 0.2056, 0, 0.6328], ["Pd", "4i", 0.419, 0, 0.642], ["Pt", "4i", 0.3746, 0, 0.1124], ["Ga", "2c", 0, 0, 0.5], ["Ga", "4i", 0.1927, 0, 0.1584]], "relaxed_in": "r²SCAN", "starting_structure": "a calculated one, made by putting other elements into a structure from the Materials Project or the Crystallography Open Database and relaxing it with the learned potential PET-OMat"}, "values": {"mean_charges_e": {"Pd": -0.23, "Pt": -0.6, "Ga": 0.78}, "charges_of_unlike_sites_e": {"Pd1": -0.22, "Pd2": -0.27, "Pd3": -0.19, "Ga1": 0.74, "Ga2": 0.8}, "mean_basin_volumes_Å3": {"Pd": 15.6, "Pt": 18.2, "Ga": 11.0}}, "ground_state": {"method": "r²SCAN", "program": "our DFT code", "energy_above_hull_meV_per_atom": 2, "magnetic_order": "none"}, "run_times": {"this_property": ["Our DFT code, r²SCAN single point with Bader charges (10 atoms, 675 k-points): 21 s on 16 vCPUs (AMD EPYC)."]}}